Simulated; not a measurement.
{"formula": "SrLaCuAlO5", "space_group": "Pbcm", "property": "a calculation that gave no result", "of": {"calculation": "magnetocrystalline anisotropy", "settings": {"functional": "r2SCAN", "self-consistent": false}}, "method": {"name": "magnetocrystalline anisotropy, for the crystal as relaxed in r²SCAN+U (U = 3 eV on Cu)", "program": "dft"}, "notes": ["The remaining notes are on the crystal's structure and ground state.", "In our tests on ten oxides and oxychlorides of divalent Cu, the gap in r²SCAN with a U missed measured ones by 0.4 eV on average, and was from 1.0 too narrow to 0.4 too wide.", "r²SCAN+U can choose the wrong magnetic order, or give one to a crystal that really has none."], "structure": {"cell": {"a": 7.928, "b": 11.064, "c": 5.446}, "sites": [["Sr", "4d", 0.2591, 0.0959, 0.25], ["La", "4d", 0.1912, 0.6342, 0.25], ["Cu", "4d", 0.0233, 0.3737, 0.25], ["Al", "4d", 0.4942, 0.3412, 0.25], ["O", "4a", 0, 0, 0], ["O", "4c", 0.0303, 0.25, 0], ["O", "4c", 0.4366, 0.25, 0], ["O", "4d", 0.285, 0.8558, 0.25], ["O", "4d", 0.3769, 0.4737, 0.25]], "relaxed_in": "r²SCAN+U (U = 3 eV on Cu)", "starting_structure": "a calculated one from the Materials Project"}, "ground_state": {"method": "r²SCAN+U", "program": "dft", "energy_above_hull_meV_per_atom": 32, "magnetic_order": "antiferromagnetic"}, "notes_on_the_results": {"notes": ["The anisotropy is not settled, since the spins' response to spin–orbit coupling could not be solved in second variation. Self-consistent runs, which don't need that response, weren't made."]}, "run_times": {"this_calculation": ["r²SCAN single point with force-theorem magnetic anisotropy, stopped by an error (36 atoms, 30 k-points, spin-polarised): 2.3 min on 16 vCPUs (AMD EPYC).", "r²SCAN single point, 2 runs (36 atoms, spin-polarised): 49 s (32 k-points) and 50 s (30 k-points) on 16 vCPUs (AMD EPYC).", "pymatgen, Ewald sums of magnetic dipoles: 2 s on 4 vCPUs (AMD EPYC).", "Together these used 63 vCPU-minutes."]}}